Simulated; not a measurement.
{"reaction": "[Cu(H₂O)₆]²⁺ + C₆H₁₅NO₃ ⇌ [Cu(C₆H₁₅NO₃)(H₂O)]²⁺ + 5 H₂O", "what": "Binding of C₆H₁₅NO₃, to give Cu(II) with 1 × triethanolamine, at a net charge of +2", "ligand": {"name": "triethanolamine", "as_a_neutral_molecule": "C₆H₁₅NO₃", "SMILES_without_its_movable_protons,_and_with_its_donors_numbered": "[N:1](CC[O-:2])(CC[O-:3])CC[O-:4]"}, "about": "An equilibrium in water at 25 °C and infinite dilution, of the sort that decides what wet etches, cleans and polishes dissolve and keep in solution. A complex here has one central atom, and is given in its lowest form found, with whatever number of bound waters that has. Ions and ligands are crossed to fill series, so many of these species would really precipitate, polymerise or react further, or form too slowly to be seen, and none of that is considered.", "series": ["Binding of C₆H₁₅NO₃, to give M(II) with 1 × triethanolamine, at a net charge of +2", "Binding of L, with a charge of 0, to give Cu(II) with 1 × L, at a net charge of +2", "Binding of C₆H₁₅NO₃, to give Cu(II) with n × triethanolamine, at a net charge of +2"], "method": {"solvent": "There are two models of the water, both inside a continuum. The fuller one gives each solute 12 explicit outer waters, beyond any that are bound to its centre. The other has no outer waters. The continuum has no hydrogen bonds, and hydrates small or highly charged ions too weakly, so without outer waters a reaction that neutralises charge is often too favourable by many powers of ten.", "structures": "The learned potential OrbMol-v2, with a cheap continuum and corrections from DFT, searched the number of bound waters, the donors, the protons' places, the shape and the conformation. The lowest forms were then relaxed in B3LYP-D4 by PySCF, in C-PCM water with SMD's radii, with def2-SVP on H to F, def2-TZVP on heavier atoms (less the main groups' f functions), and diffuse functions on N, chalcogens and halogens. They were ranked by their free energy in ωB97M-V, the main method, less 8 kJ/mol for each bound water, which is our estimate of its gain from outer waters. The lowest was given outer waters, as were any close second and any likely form with one or two more bound waters, which may last only among outer ones. The lowest of those was then taken, by that method and the potential's vibrations, or by DFT's own where those were in doubt. It's used in every method. The model with no outer waters uses the form from which that cluster was begun, which needn't be its own lowest. Except under its clusters, a species is described below as it is with no outer waters.", "outer_waters": "The learned potential searched about 250 arrangements of the outer waters on that form, and B3LYP-D4 relaxed the whole of the likeliest cluster in which the solute keeps its protons and ligands. Its vibrations are from one-sided differences of DFT's forces, less the potential's estimate of their anharmonic error. A solute X has the chemical potential of X(H₂O)₁₂, less that of (H₂O)₁₂ at a twelfth of the liquid's concentration. One minimum so stands for the liquid's many arrangements. Bound waters may come off as it relaxes, which leaves more than 12 outer ones, and those further ones are subtracted at water's own chemical potential. The solute's conformation isn't searched again among the waters, so it may keep an inner hydrogen bond that they would really open. A free ligand, or an ion with only water's ligands, usually has the mean of two or three independent searches. Any CCSD(T) value with outer waters is ωB97M-V's, plus what CCSD(T) changes in the reaction without them, in which each proton is for this counted as H₃O⁺ less H₂O. There is none if a species has another form among the waters.", "free_energies": "All methods share the terms for nuclear motion: a rigid rotor with B3LYP-D4's unscaled harmonic vibrations, from differences of its forces, with Grimme's free-rotor entropy for modes under about 100 cm⁻¹. Small imaginary wavenumbers, which waters' nearly free turns often give, count as real. The terms include the spin's multiplicity and the symmetry number, which for a complex and its clusters is that of its donors on the nearest ideal polyhedron, halved if it's chiral and its ligand isn't. A linear complex has the whole molecule's, if that is larger. Other forms, conformers and orbital degeneracy aren't counted. Solutes are at 1 mol/L, and water is the pure liquid.", "energies": "Final energies are single points by PySCF, in the def2-TZVPD basis with density fitting, in SMD's continuum of water at 25 °C, with SMD18's radii for Br and I and at least 2 Å for each metal. Elements past Kr have def2's scalar-relativistic core potentials, and there is no other relativity, no spin–orbit coupling and no counterpoise correction. The second continuum is C-PCM, with 1.2 times the van der Waals radii (1.32 Å for H, and at least 2.4 Å for metals) and no surface tensions. The values in a vacuum are on the same structures. There most ions with two or more negative charges don't bind their last electrons, which only the basis holds in. Open shells are unrestricted. Several fillings of the centre's open shell were tried where its levels lie close.", "water": "With outer waters, a water molecule's chemical potential is the step from (H₂O)₁₂ to (H₂O)₁₃, by the means of about 16 searches of each. Without them, it's that of one molecule in the continuum, at 55.34 mol/L.", "properties": "Charges, spins and Wiberg's bond orders are of ωB97M-V's orbitals in SMD, in intrinsic atomic orbitals that are built on the free atoms' Hartree–Fock orbitals. The frontier levels are that calculation's too, where the lowest empty one is often a diffuse state, and the dipole is about the centre of mass.", "tests": "Of 464 species that were searched again with twice the starts, 13 came out over 14 kJ/mol lower with outer waters, which is 2.5 powers of ten in a constant, and 13 as much higher. The largest fall was 25 kJ/mol. Of 925 searches of outer waters on ions that had several, 1 ended over 25 kJ/mol above their middle one, or the lower of two. Such a stray is left out, but wouldn't be noticed in a complex with a ligand, which nearly always has only one. In 189 reactions with no outer waters, ωB97M-V/def2-QZVPPD was 2.9 kJ/mol from the main method on average (4.2% of their free energies' mean size). In 189 reactions with no outer waters, ωB97M-V by Psi4 was 0.9 kJ/mol from the main method on average (1.3% of their free energies' mean size).", "runs": "The runs below include those on rival forms, whose warnings needn't apply to the forms that are used."}, "doubts": ["Some of these results are doubtful; see the notes after them."], "results": [{"model": "with 12 outer waters", "equation": "[Cu(H₂O)₆]²⁺ + C₆H₁₅NO₃ ⇌ [Cu(C₆H₁₅NO₃)(H₂O)]²⁺ + 5 H₂O", "known_error": "Against 553 binding constants that were measured, or follow from measured constants, ωB97M-V's values with 12 outer waters were 2.5 powers of ten off on average (50% of their mean size), with a mean error of +1.8. The other methods' average misses were: PBE0-D3(BJ) 3.3, r²SCAN-D4 2.9, CCSD(T) 2.5 (on 131). Between like-charged cases that differ only in the ion or the ligand, the 2741 changes were off by 67% of their measured mean size, and 92% of the 1754 of a power of ten or more had the right sign. Within one oxidation state, the 2708 changes were off by 67% of their measured mean size, and 92% of the 1736 of a power of ten or more had the right sign. The check of ωB97M-V, whose marks were 2 powers of ten, 50% and 85%, was missed. For the 80 with a ligand that we class, like this one, as binding by three or more donors, the mean error was +6.2, with a standard deviation of 4.0. For the 78 with this case's charges, the mean error was +2.4, with a standard deviation of 1.8. For the 59 with this ion, the mean error was +2.8, with a standard deviation of 2.0. For the 4 with this ligand, the mean error was +5.7.", "scatter": "Independent searches of one solute's outer waters scatter by about 6 kJ/mol, which here is a standard deviation of about 1.3 in the value.", "log₁₀ K of binding": {"ωB97M-V": 10.0, "PBE0-D3(BJ)": 14.5, "r²SCAN-D4": 13.0}, "agreement": "The 3 methods agree in sign, and span 4.5, or 45% of ωB97M-V's value. They share the structures and the model of the water, whose errors aren't in that spread."}, {"model": "with no outer waters", "equation": "[Cu(H₂O)₆]²⁺ + C₆H₁₅NO₃ ⇌ [Cu(C₆H₁₅NO₃)(H₂O)]²⁺ + 5 H₂O", "known_error": "Against 553 binding constants that were measured, or follow from measured constants, ωB97M-V's values with no outer waters were 9.3 powers of ten off on average (185% of their mean size), with a mean error of +9.3. The other methods' average misses were: PBE0-D3(BJ) 10.0, r²SCAN-D4 10.1, LC-ωPBE-D3(BJ) 10.4, CCSD(T) 9.1 (on 188). Between like-charged cases that differ only in the ion or the ligand, the 2741 changes were off by 121% of their measured mean size, and 93% of the 1754 of a power of ten or more had the right sign. Within one oxidation state, the 2708 changes were off by 120% of their measured mean size, and 93% of the 1736 of a power of ten or more had the right sign. The check of ωB97M-V, whose marks were 2 powers of ten, 50% and 85%, was missed. For the 80 with a ligand that we class, like this one, as binding by three or more donors, the mean error was +16.8, with a standard deviation of 9.9. For the 78 with this case's charges, the mean error was +4.3, with a standard deviation of 3.5. For the 59 with this ion, the mean error was +9.6, with a standard deviation of 5.4. For the 4 with this ligand, the mean error was +8.6.", "log₁₀ K of binding": {"ωB97M-V": 14.2, "PBE0-D3(BJ)": 15.2, "r²SCAN-D4": 15.0, "LC-ωPBE-D3(BJ)": 18.8}, "agreement": "The 4 methods agree in sign, and span 4.6, or 32% of ωB97M-V's value. They share the structures and the model of the water, whose errors aren't in that spread.", "in_another_continuum": {"ωB97M-V in C-PCM": 12.4}}], "free_energy's_parts_kJ_per_mol": {"ωB97M-V energy in a vacuum": -17.2, "ωB97M-V SMD solvation": 16.3, "B3LYP-D4 nuclear motion, with spin and symmetry": -80.2, "total with no outer waters": -81.1, "ωB97M-V change to the model with outer waters": 24.3, "total with 12 outer waters": -56.8}, "species": [{"species": "[Cu(H₂O)₆]²⁺", "spin": "doublet", "spins_tried": ["doublet"], "ωB97M-V_⟨S²⟩": 0.751, "coordination_number": 6, "shape": "octahedral", "bonds_to_the_centre": [{"donor": "H₂O", "B3LYP-D4_lengths_Å": [2.022, 2.025, 2.027, 2.028, 2.302, 2.309], "ωB97M-V_bond_orders": [0.18, 0.18, 0.18, 0.18, 0.07, 0.07]}], "ωB97M-V_charges_e": {"Cu": 1.49, "H₂O, on average": 0.09}, "ωB97M-V_spin_on_the_centre": 0.81, "most_positive_proton": {"on": "O", "ωB97M-V_charge_e": 0.442, "B3LYP-D4_bond_length_Å": 0.973}, "ωB97M-V_levels_eV": {"highest filled": -11.1, "lowest empty": -1.126}, "ωB97M-V_dipole_D": 3.8, "ωB97M-V_SMD_solvation_energy_kJ_per_mol": -919.8, "B3LYP-D4_zero_point_energy_kJ_per_mol": 385.2, "B3LYP-D4_symmetric_stretch_of_the_bonds_to_the_centre_cm⁻¹": 373, "symmetry_number": 24, "searched": {"relaxations by the learned potential": 264, "constitutions ranked by DFT": 8, "forms that DFT began to relax": 6}, "other_forms": [{"form": "[Cu(H₂O)₅]²⁺", "spin": "doublet", "shape": "square pyramidal", "donors": {"H₂O": 5}, "free_energy_above_it_with_no_outer_waters_kJ_per_mol": {"ωB97M-V": 5.5, "PBE0-D3(BJ)": 2.9, "r²SCAN-D4": 5.8, "LC-ωPBE-D3(BJ)": -0.2}}, {"form": "[Cu(H₂O)₄]²⁺", "spin": "doublet", "shape": "square planar", "donors": {"H₂O": 4}, "free_energy_above_it_with_no_outer_waters_kJ_per_mol": {"ωB97M-V": 33.1, "PBE0-D3(BJ)": 29.0, "r²SCAN-D4": 35.6, "LC-ωPBE-D3(BJ)": 23.6}}], "its_clusters_with_outer_waters": [{"hydrogen_bonds_given_to_the_outer_waters": 12, "hydrogen_bonds_taken_from_them": 5, "ωB97M-V_charge_on_them_e": 0.58, "B3LYP-D4_bonds_to_the_centre_Å": {"H₂O": [2.018, 2.023, 2.03, 2.035, 2.403, 2.435]}, "ωB97M-V_chemical_potential_less_that_with_no_outer_waters_kJ_per_mol": -25.5}, {"hydrogen_bonds_given_to_the_outer_waters": 12, "hydrogen_bonds_taken_from_them": 4, "ωB97M-V_charge_on_them_e": 0.6, "B3LYP-D4_bonds_to_the_centre_Å": {"H₂O": [1.963, 1.994, 2.066, 2.082, 2.33, 2.508]}, "ωB97M-V_chemical_potential_less_that_with_no_outer_waters_kJ_per_mol": -27.8}, {"hydrogen_bonds_given_to_the_outer_waters": 12, "hydrogen_bonds_taken_from_them": 4, "ωB97M-V_charge_on_them_e": 0.62, "B3LYP-D4_bonds_to_the_centre_Å": {"H₂O": [2.004, 2.019, 2.022, 2.033, 2.425, 2.428]}, "ωB97M-V_chemical_potential_less_that_with_no_outer_waters_kJ_per_mol": -25.9}]}, {"species": "C₆H₁₅NO₃", "spin": "singlet", "the_ligands'_movable_protons_are_on": {"alcohol O": 3}, "most_positive_proton": {"on": "O", "ωB97M-V_charge_e": 0.411, "B3LYP-D4_bond_length_Å": 0.968}, "ωB97M-V_most_negative_donor's_charge_e": -0.67, "ωB97M-V_levels_eV": {"highest filled": -8.46, "lowest empty": 1.077}, "ωB97M-V_dipole_D": 6.07, "ωB97M-V_SMD_solvation_energy_kJ_per_mol": -57.6, "B3LYP-D4_zero_point_energy_kJ_per_mol": 579.6, "symmetry_number": 1, "searched": {"relaxations by the learned potential": 220, "constitutions ranked by DFT": 2, "forms that DFT began to relax": 4}, "its_clusters_with_outer_waters": [{"hydrogen_bonds_given_to_the_outer_waters": 1, "hydrogen_bonds_taken_from_them": 5, "ωB97M-V_charge_on_them_e": -0.24, "ωB97M-V_chemical_potential_less_that_with_no_outer_waters_kJ_per_mol": 10.8}, {"hydrogen_bonds_given_to_the_outer_waters": 1, "hydrogen_bonds_taken_from_them": 5, "ωB97M-V_charge_on_them_e": -0.21, "ωB97M-V_chemical_potential_less_that_with_no_outer_waters_kJ_per_mol": 9.1}, {"hydrogen_bonds_given_to_the_outer_waters": 1, "hydrogen_bonds_taken_from_them": 5, "ωB97M-V_charge_on_them_e": -0.22, "ωB97M-V_chemical_potential_less_that_with_no_outer_waters_kJ_per_mol": 4.8}]}, {"species": "[Cu(C₆H₁₅NO₃)(H₂O)]²⁺", "spin": "doublet", "spins_tried": ["doublet"], "ωB97M-V_⟨S²⟩": 0.752, "coordination_number": 5, "shape": "trigonal bipyramidal", "opposite_each_other": ["H₂O and amine N of C₆H₁₅NO₃"], "bonds_to_the_centre": [{"donor": "amine N of C₆H₁₅NO₃", "B3LYP-D4_lengths_Å": [2.023], "ωB97M-V_bond_orders": [0.31]}, {"donor": "alcohol OH of C₆H₁₅NO₃", "B3LYP-D4_lengths_Å": [2.081, 2.095, 2.115], "ωB97M-V_bond_orders": [0.14, 0.13, 0.12]}, {"donor": "H₂O", "B3LYP-D4_lengths_Å": [1.991], "ωB97M-V_bond_orders": [0.18]}], "ωB97M-V_charges_e": {"Cu": 1.39, "C₆H₁₅NO₃": 0.5, "H₂O": 0.12}, "ωB97M-V_spin_on_the_centre": 0.72, "the_ligands'_movable_protons_are_on": {"alcohol O, bound to the centre": 3}, "most_positive_proton": {"on": "O", "ωB97M-V_charge_e": 0.448, "B3LYP-D4_bond_length_Å": 0.973}, "ωB97M-V_levels_eV": {"highest filled": -10.463, "lowest empty": -1.304}, "ωB97M-V_dipole_D": 2.76, "ωB97M-V_SMD_solvation_energy_kJ_per_mol": -807.1, "B3LYP-D4_zero_point_energy_kJ_per_mol": 659.1, "symmetry_number": 3, "searched": {"relaxations by the learned potential": 264, "constitutions ranked by DFT": 28, "forms that DFT began to relax": 9}, "other_forms": [{"form": "[Cu(C₆H₁₅NO₃)(H₂O)₂]²⁺", "spin": "doublet", "shape": "octahedral", "donors": {"amine N of C₆H₁₅NO₃": 1, "alcohol OH of C₆H₁₅NO₃": 3, "H₂O": 2}, "the_ligands'_movable_protons_are_on": {"alcohol O, bound to the centre": 3}, "free_energy_above_it_with_no_outer_waters_kJ_per_mol": {"ωB97M-V": -0.3, "PBE0-D3(BJ)": 4.2, "r²SCAN-D4": 2.0, "LC-ωPBE-D3(BJ)": 7.1}}, {"form": "[Cu(C₆H₁₅NO₃)(H₂O)₃]²⁺", "spin": "doublet", "shape": "octahedral", "donors": {"amine N of C₆H₁₅NO₃": 1, "alcohol OH of C₆H₁₅NO₃": 2, "H₂O": 3}, "the_ligands'_movable_protons_are_on": {"alcohol O, bound to the centre": 2, "alcohol O": 1}, "free_energy_above_it_with_no_outer_waters_kJ_per_mol": {"ωB97M-V": 18.8, "PBE0-D3(BJ)": 20.2, "r²SCAN-D4": 16.7, "LC-ωPBE-D3(BJ)": 30.2}}], "B3LYP-D4_harmonic_wavenumbers_cm⁻¹": "111i 56 60 104 124 133 204 206 215 254 266 277 304 311 328 396 405 409 438 463 499 503 507 556 593 601 680 756 874 877 904 920 927 1010 1014 1033 1051 1060 1065 1073 1119 1146 1204 1212 1226 1258 1266 1286 1302 1317 1354 1375 1386 1389 1414 1436 1438 1451 1453 1460 1468 1480 1486 1588 3065 3069 3071 3073 3076 3094 3130 3132 3141 3148 3152 3161 3729 3753 3761 3765 3800", "B3LYP-D4_atoms_Å": "Cu 0.000 0.000 0.000; N 1.542 -1.083 -0.736; C 0.963 -2.073 -1.692; C -0.175 -1.467 -2.486; O -1.094 -0.916 -1.515; C 2.457 -0.121 -1.420; C 2.575 1.173 -0.642; O 1.226 1.643 -0.427; C 2.201 -1.753 0.424; C 1.172 -2.211 1.441; O 0.302 -1.106 1.778; H 1.753 -2.441 -2.365; H 0.586 -2.924 -1.111; H 0.164 -0.667 -3.161; H -0.678 -2.246 -3.076; H 3.447 -0.585 -1.552; H 2.045 0.091 -2.414; H 3.140 1.911 -1.229; H 3.071 1.033 0.330; H 2.879 -1.030 0.896; H 2.804 -2.602 0.064; H 1.668 -2.587 2.346; H 0.518 -2.999 1.044; O -1.461 1.102 0.783; H -2.222 0.589 1.106; H 1.215 2.386 0.198; H -1.833 1.778 0.189; H 0.708 -0.561 2.473; H -1.780 -0.384 -1.951", "forms_compared_with_outer_waters": {"about": "Each is from its own search, and as DFT left it. Their free energies are by ωB97M-V and the learned potential's vibrations, and are unsure by about 10 kJ/mol. ", "forms": [{"form": "[Cu(C₆H₁₅NO₃)(H₂O)]²⁺", "spin": "doublet", "shape": "trigonal bipyramidal", "donors": {"amine N of C₆H₁₅NO₃": 1, "alcohol OH of C₆H₁₅NO₃": 3, "H₂O": 1}, "the_ligands'_movable_protons_are_on": {"alcohol O, bound to the centre": 3}, "free_energy_kJ_per_mol": 0}, {"form": "[Cu(C₆H₁₅NO₃)(H₂O)₂]²⁺", "spin": "doublet", "shape": "octahedral", "donors": {"amine N of C₆H₁₅NO₃": 1, "alcohol OH of C₆H₁₅NO₃": 3, "H₂O": 2}, "the_ligands'_movable_protons_are_on": {"alcohol O, bound to the centre": 3}, "free_energy_kJ_per_mol": 1}, {"form": "[Cu(C₆H₁₅NO₃)(H₂O)₃]²⁺", "spin": "doublet", "shape": "octahedral", "donors": {"amine N of C₆H₁₅NO₃": 1, "alcohol OH of C₆H₁₅NO₃": 2, "H₂O": 3}, "the_ligands'_movable_protons_are_on": {"alcohol O, bound to the centre": 2, "alcohol O": 1}, "free_energy_kJ_per_mol": 8}]}, "its_clusters_with_outer_waters": [{"hydrogen_bonds_given_to_the_outer_waters": 5, "hydrogen_bonds_taken_from_them": 3, "ωB97M-V_charge_on_them_e": 0.38, "B3LYP-D4_bonds_to_the_centre_Å": {"amine N of C₆H₁₅NO₃": [2.03], "alcohol OH of C₆H₁₅NO₃": [2.059, 2.107, 2.125], "H₂O": [1.956]}, "ωB97M-V_chemical_potential_less_that_with_no_outer_waters_kJ_per_mol": -39.1}], "the_first_cluster's_B3LYP-D4_atoms_Å": "Cu 0.000 0.000 0.000; N 1.599 -1.150 -0.494; C 1.127 -2.119 -1.526; C 0.133 -1.466 -2.468; O -0.881 -0.868 -1.647; C 2.638 -0.230 -1.035; C 2.715 1.049 -0.227; O 1.388 1.600 -0.170; C 2.052 -1.842 0.748; C 0.865 -2.194 1.630; O 0.067 -1.019 1.843; H 1.989 -2.521 -2.080; H 0.636 -2.952 -1.007; H 0.606 -0.695 -3.096; H -0.311 -2.229 -3.125; H 3.615 -0.740 -1.049; H 2.368 0.014 -2.070; H 3.397 1.757 -0.722; H 3.077 0.872 0.796; H 2.715 -1.162 1.296; H 2.631 -2.741 0.482; H 1.218 -2.591 2.593; H 0.215 -2.946 1.162; O -1.528 1.146 0.420; H -2.381 0.663 0.622; H 1.341 2.335 0.512; H -1.740 1.797 -0.318; H 0.468 -0.461 2.594; H -1.492 -0.278 -2.183; O 0.944 0.292 3.879; H 1.636 0.982 3.726; H 0.142 0.770 4.190; O 0.489 3.245 -2.235; H 0.972 4.079 -2.133; H 0.883 2.640 -1.565; O -1.312 3.117 2.311; H -1.965 3.736 1.911; H -1.356 2.340 1.703; O -2.385 -0.923 3.278; H -2.160 -0.103 3.774; H -1.566 -1.119 2.775; O 1.246 3.534 1.615; H 0.295 3.521 1.911; H 1.417 4.423 1.271; O -2.480 0.731 -2.996; H -3.394 0.409 -3.031; H -2.512 1.561 -2.468; O -1.508 1.457 4.465; H -1.784 1.844 5.309; H -1.550 2.183 3.795; O -3.772 -0.001 1.192; H -4.156 -0.730 0.681; H -3.369 -0.410 2.011; O 2.861 2.185 3.370; H 3.077 2.716 4.151; H 2.342 2.783 2.782; O -3.215 4.341 0.687; H -3.950 3.709 0.903; H -3.611 5.226 0.696; O -5.057 2.452 1.346; H -4.650 1.555 1.292; H -5.842 2.408 0.779; O -2.084 2.947 -1.411; H -1.186 3.252 -1.691; H -2.466 3.614 -0.796"}], "notes_on_the_results": {"doubts": ["[Cu(C₆H₁₅NO₃)(H₂O)]²⁺: It has an imaginary wavenumber of 111i cm⁻¹, which was counted as real, so it may not be a minimum."]}, "run_times": ["a search by a learned potential (OrbMol-v2, with a cheap continuum), with single points by B3LYP-D4 in C-PCM water in PySCF, 2 runs (3 to 19 atoms): 18 to 197 s each on 8 vCPUs (AMD EPYC).", "relaxation of the likeliest forms by B3LYP-D4 in C-PCM water, in PySCF, 2 runs (19 to 25 atoms): 254 to 597 s each on 8 vCPUs (AMD EPYC).", "a search by a learned potential (OrbMol-v2, with a cheap continuum), with single points and forces by B3LYP-D4 in C-PCM water in PySCF (19 atoms): 230 s on 8 vCPUs (AMD EPYC).", "relaxation of the likeliest forms by B3LYP-D4 in C-PCM water, in PySCF (3 atoms): 17 s on 4 vCPUs (AMD EPYC).", "vibrations by B3LYP-D4 in C-PCM water, in PySCF (3 atoms): 5 s on 4 vCPUs (AMD EPYC).", "def2-TZVPD single points in PySCF, in four functionals in SMD water, and in ωB97M-V also in C-PCM and a vacuum, 8 runs (3 to 25 atoms): 11 to 712 s each on 4 vCPUs (AMD EPYC, Intel Xeon).", "vibrations by B3LYP-D4 in C-PCM water, in PySCF, 5 runs (13 to 29 atoms): 98 to 948 s each on 16 vCPUs (AMD EPYC, Intel Xeon).", "a search of outer waters by a learned potential (OrbMol-v2, with a cheap continuum), 9 runs (55 to 71 atoms): 721 to 1,669 s each on 32 vCPUs (AMD EPYC, Intel Xeon).", "relaxation with outer waters by B3LYP-D4 in C-PCM water, in PySCF, 6 runs (55 to 61 atoms): 635 to 1,263 s each on 16 vCPUs (AMD EPYC, Intel Xeon).", "vibrations with outer waters by B3LYP-D4 in C-PCM water, in PySCF, 23 runs (55 to 65 atoms): 1,572 to 2,668 s each on 32 vCPUs (AMD EPYC, Intel Xeon).", "def2-TZVPD single points in PySCF, in three functionals in SMD water, 3 runs (55 atoms): 1,244 to 1,498 s each on 16 vCPUs (AMD EPYC).", "a search by a learned potential (OrbMol-v2, with a cheap continuum), with single points by B3LYP-D4 in C-PCM water in PySCF (25 atoms): 174 s on 16 vCPUs (AMD EPYC).", "def2-TZVPD single points in PySCF, in three functionals in SMD water, 6 runs (61 to 71 atoms): 753 to 2,261 s each on 32 vCPUs (AMD EPYC, Intel Xeon).", "a search by a learned potential (OrbMol-v2, with a cheap continuum), with single points and forces by B3LYP-D4 in C-PCM water in PySCF (41 atoms): 1,738 s on 16 vCPUs (AMD EPYC).", "relaxation of the likeliest forms by B3LYP-D4 in C-PCM water, in PySCF, 2 runs (29 to 38 atoms): 300 to 1,448 s each on 16 vCPUs (Intel Xeon).", "def2-TZVPD single points in PySCF, in four functionals in SMD water, and in ωB97M-V also in C-PCM and a vacuum, 4 runs (29 to 38 atoms): 900 to 1,985 s each on 8 vCPUs (AMD EPYC, Intel Xeon).", "vibrations by B3LYP-D4 in C-PCM water, in PySCF, 2 runs (32 to 35 atoms): 1,026 to 1,192 s each on 32 vCPUs (AMD EPYC, Intel Xeon).", "relaxation with outer waters by B3LYP-D4 in C-PCM water, in PySCF, 3 runs (65 to 71 atoms): 1,357 to 2,246 s each on 32 vCPUs (AMD EPYC)."]}